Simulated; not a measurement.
{"formula": "VRu3P2", "space_group": "Pmc2_1", "property": "Mössbauer parameters", "of": {"nucleus": "99Ru"}, "method": {"name": "r²SCAN", "program": "dft", "known_error": "In our tests its isomer shifts missed 11 measured ones by 0.06 mm/s on average, of a range of 1.9."}, "notes": ["The parameters are for atoms at rest. Velocities are for the γ ray of 89.4 keV. The coupling is eQVzz, for the excited level's tabulated quadrupole moment Q of +231 mb (Stone, IAEA, INDC(NDS)-0833, 2021). A site's number counts its element's sites in the structure's order.", "The hyperfine field rests on the calculated magnetic order, leaves out its orbital and dipolar parts, which can be as large, and isn't given as a value. In our tests on two oxides, with parallel spins, it was 0.9 and 2.9 times the measured one.", "The isomer shift is against Ru metal, from the density at the nucleus by a straight line that is fitted to the measured shifts of 11 sites. Four of those are complex ions, which we calculated in salts of our own choice. We haven't compared this nucleus's calculated couplings with measured ones.", "The gradients are those of the magnetic state, whose order, uneven filling of the orbitals or slight distortion can give a site a gradient or an asymmetry that the structure's symmetry forbids.", "Where the asymmetry is near 1, the signs and Vzz's axis say little.", "The remaining notes are on the crystal's structure and ground state.", "r²SCAN can give a metal moments that are too large, or that the real one lacks, and can choose the wrong order."], "structure": {"cell": {"a": 3.795, "b": 6.778, "c": 6.113}, "sites": [["V", "2a", 0, 0.0857, 0], ["Ru", "2a", 0, 0.3188, 0.3756], ["Ru", "2b", 0.5, 0.1878, 0.6694], ["Ru", "2b", 0.5, 0.4057, 0.0533], ["P", "2a", 0, 0.3684, 0.7546], ["P", "2b", 0.5, 0.1324, 0.2863]], "relaxed_in": "r²SCAN", "starting_structure": "a calculated one from the Alexandria database"}, "values": {"sites": {"Ru1": {"isomer_shift_mm_per_s": -0.31, "quadrupole_coupling_mm_per_s": 0.15, "Vzz_1e21_V_per_m2": 1.98, "asymmetry": 0.27, "Vzz_axis": "at 27° to its shortest bond (to P)", "contact_hyperfine_field_T": null}, "Ru2": {"isomer_shift_mm_per_s": -0.28, "quadrupole_coupling_mm_per_s": -0.13, "Vzz_1e21_V_per_m2": -1.68, "asymmetry": 0.39, "Vzz_axis": "at 45° to its shortest bond (to P)", "contact_hyperfine_field_T": null}, "Ru3": {"isomer_shift_mm_per_s": -0.63, "quadrupole_coupling_mm_per_s": 0.61, "Vzz_1e21_V_per_m2": 7.85, "asymmetry": 0.81, "Vzz_axis": "at 80° to its shortest bond (to P)", "contact_hyperfine_field_T": null}}, "mean_isomer_shift_mm_per_s": -0.4}, "ground_state": {"method": "r²SCAN", "program": "dft", "energy_above_hull_meV_per_atom": 0, "magnetic_order": "antiferromagnetic"}, "notes_on_the_results": {"notes": ["At Ru1 the calculation gives a contact hyperfine field of size 1.1 T.", "At Ru2 the calculation gives a contact hyperfine field of size 0.9 T.", "At Ru3 the calculation gives a contact hyperfine field of size 3.6 T.", "By Löwdin's projections, Ru1's d orbitals hold 7.47 electrons, and dxy + dx²−y² − (dxz + dyz)/2 − dz² is +0.05, with z along the axis of Vzz; Ru2's d orbitals hold 7.49 electrons, and dxy + dx²−y² − (dxz + dyz)/2 − dz² is −0.02, with z along the axis of Vzz; Ru3's d orbitals hold 7.40 electrons, and dxy + dx²−y² − (dxz + dyz)/2 − dz² is +0.15, with z along the axis of Vzz. These counts move charge from anions to cations, so they compare only between sites with like neighbours, and to about 0.03 electron. A positive imbalance makes Vzz more positive, but uneven p orbitals, which aren't counted, often outweigh it."]}, "run_times": {"this_property": ["r²SCAN single point with electric field gradients, 2 runs (12 atoms, spin-polarised): 1.9 min (540 k-points) and 3.3 min (1,176 k-points) on 16 vCPUs (AMD EPYC).", "r²SCAN single point (12 atoms, 540 k-points, spin-polarised): 2.3 min on 16 vCPUs (AMD EPYC).", "Together these used 2.0 vCPU-hours."]}}